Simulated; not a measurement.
{"title": "Selective deposition: Ru(EtCp)₂ [bis(ethylcyclopentadienyl)ruthenium] on a layer of the inhibitor hexyne [3-hexyne] on bare Ru(0001)", "layer": {"each_molecule_binds_by": "hexyne → C₆H₉* + ½ H₂", "molecules_in_the_full_cell": 5, "molecules_per_nm2": 3.2, "note": "The layer is taken as given here, whether or not it would form and last at a process's temperature."}, "notation": "A star marks what is bound to the surface, and an inhibitor's group is written as its formula in square brackets.", "series": [{"series": "Selective deposition: Ru(EtCp)₂ [bis(ethylcyclopentadienyl)ruthenium] on a layer of hexyne [3-hexyne] on each surface", "what_changes": "the surface"}, {"series": "Selective deposition: each precursor on a layer of hexyne [3-hexyne] on bare Ru(0001)", "what_changes": "the precursor"}, {"series": "Selective deposition: Ru(EtCp)₂ [bis(ethylcyclopentadienyl)ruthenium] on a layer of each inhibitor on bare Ru(0001)", "what_changes": "the inhibitor"}], "method": {"slab": "The slab was cut from the bulk crystal, with 4 atomic layers. The lowest 2 are held at the bulk's places. Its pattern was then repeated in a wider cell. Learned potentials proposed the layer's packing. For this record DFT relaxed all but the 50 held atoms of the slab's 175 (Ru₁₀₀C₃₀H₄₅), in a periodic cell of 13.49 by 13.49 Å at 120° (1.57 nm²) that is 30 Å high. Those atoms and that height are the full layer's.", "dft": "Plane-wave PAW DFT, with a cutoff of 510 eV (around which the plane waves fade out), a 2×2 mesh of k-points shifted from Γ by 0.5 and 0.5 of a step, Gaussian smearing of 0.2 eV and a dipole correction. Each gas is one molecule in a box, at the same cutoff. Structures were converged on r²SCAN+rVV10's own forces, to 0.05 eV/Å, or at worst 0.1, unless a doubt says otherwise, by our optimiser, in which a learned potential only chooses the next point. Each energy is then a single point with a search for lower electronic states, magnetic ones included. The values in optB88-vdW and rev-vdW-DF2 are such single points on r²SCAN+rVV10's structures, and not those methods' own minima or saddles. The values on a finer k-mesh are single points on the same structures.", "search": "The structures were proposed by the potential PET-MAD (PET-MAD-S 1.6, learned from r²SCAN without spin), with D3(BJ) added. For binding, the whole precursor was dropped on the layer from up to 28 starts, and the lowest were briefly annealed with the layer. A reaction's own start counts as bound too, unless the potential's way in to it has a hump that would hinder it. A lower start behind such a hump is noted, or listed as a reaction if it binds by over 1.8 eV. Each search's energies count from the lowest, in DFT, of a few forms of the layer alone, among them any lower one that it had itself made. These reactions were searched, unless a note says otherwise: the sort that is fastest on the clean face and up to two others, at the roomiest places that the layer leaves, and the likeliest of a few sorts of attack on the inhibitor. For each, the precursor was lowered into the layer from up to 28 starts, held with its bonds half made, and annealed. The lowest structures were climbed to saddles, or scanned along those bonds. Where the top was low, the precursor was also drawn back out by stages, to look for a higher point on its way in. DFT then converged the best path's top and its products, but didn't follow the path between them. A saddle has a negative curvature in DFT along the reacting bonds, and may have soft unstable motions besides. Where none was reached, the top is a structure that springs held, without the springs' energy, which can lie above or below the true saddle. Where the way in has a top too, the values are for the one whose free energy at 500 K is estimated to be higher, and each rate takes whichever is higher by its own method and temperature. A second learned potential also annealed some of the best structures, and its structure is used where DFT found that clearly lower. A lower pose or path, or another reaction altogether, may exist.", "states": "All of these are r²SCAN+rVV10's, unless a key names another method. An atom's number is its place in the cell, and a bonded neighbour is any atom within about 1.3 times the sum of the covalent radii, which at a saddle can be a mere contact. Energies count from the surface before the step, with any arriving gas far away. The dipole is the whole cell's, and is positive where its positive end is on top. The room above a site is the mean distance to the inhibitors' nearest heavy atom from points 1.5, 3 and 4.5 Å above it, each counted up to 6 Å. Positions are those of the precursor and the atoms that hold it, with the vacuum along +z.", "rates": "Rates are by transition-state theory, from each named method's energies on r²SCAN+rVV10's structures, with a value for each temperature. The spread is the range of the methods' logarithms. rev-vdW-DF2 and optB88-vdW are close kin, so their agreement shows little. Gases are ideal, with their translation, rigid rotation, symmetry number and spin. Estimated vibrations come from a rule of ours, which turns a gas's rigid motions into soft vibrations and is fitted to calculated ones, so their prefactors are only typical ones. On 919 calculated states, most of them outside that fit, it misses the free energy's thermal part by 12% on average (about 13-fold in a rate at 280 °C), and by far more with bulky ligands, so it's shifted to match a like calculated state where there is one. For a bulky precursor that is bonded or reacting on an insulator's layer, that shift instead comes from fits of ours to how tightly its structure is held, made on about 4,000 calculated states. With each face left out in turn, they miss those states' thermal part by 5% on average (about threefold in a rate at 250 °C). They're less sure in the most crowded states, and at a top that is no saddle. On a conductor's layer the same fits are used, and are less sure, since they were made on insulators. They're corrected there by half of their mean miss on the clean face, for that precursor or else for others. Every site is taken to cover 0.2 nm², to match the calculated one, to ignore its neighbours and to trap each molecule that strikes it while it's empty. Desorption follows from that by detailed balance. “At once” marks a constant over kT/h, about 10¹³ s⁻¹, where this theory fails and no spread is given. A reaction's rate is how fast an unreacted site is converted for good, if that were its only reaction. A product can fall back until its by-product leaves, or until a further step uses it up, which is assumed to take a second. Only the time that a site spends unreacted is counted, so a rate can exceed that step's. An H atom that splits off an arriving molecule on a metal is assumed not to return. The rate includes the wait for a molecule, so it can't exceed the collisions, and methods that all reach that limit may still differ on the barrier. Tunnelling, other conformers and a weakly bound molecule's free gliding are left out, so the spread isn't the whole error. These are single steps on an ideal face, and not rates of growth."}, "known_errors": ["This method's transition states missed our check against measurements: r²SCAN+rVV10 put 18 of 19, mostly of small molecules on silicon and metals, lower against the gas than experiments do, and was off by 0.38 eV on average (76% of their mean size, or 3.7 decades in a rate at 250 °C), and rev-vdW-DF2 by 0.30 eV (59%). A second check judged r²SCAN+rVV10's mean errors by pass marks that we fixed beforehand. Its measurements are mostly of small molecules, and its desorptions mostly of weakly bound ones, near 200 K. The 55 free-energy barriers to desorption from metals were 22% off, mostly too high, which passes, but is no better than guessing one value for all (rev-vdW-DF2 was 30% off, mostly too low, and misses). Without Au and Ag r²SCAN+rVV10's error is 32%, which would miss. The 31 on bare oxides and graphite were 18% off, which passes (rev-vdW-DF2 was 29% off, and misses). The 20 prefactors of desorption were 1.5 decades off, mostly too high, which only just passes, but is no better than guessing one value for all. The 16 free-energy barriers to a first reaction on metals were 26% off, mostly too low, which misses (rev-vdW-DF2 was 26% off, mostly too low, and misses). The 14 free-energy barriers to a layer's decomposition on metals were 51% off, mostly too high, which misses, and is no better than guessing one value for all (rev-vdW-DF2 was 50% off, and misses). The worst was four times too high, in a perfect layer that left its fragments no free site, and 3 more layers gave no value. The 10 chances that a precursor reacts at a collision were 4.2 decades off, too high in 8, which misses, and is no better than guessing one value for all (rev-vdW-DF2 was 4.0 decades off, too high in 8, and misses). About half of those references are our estimates from the dose that saturates a face, whereas the calculation is for its best site. The 12 chances that H₂ or CH₄ reacts at a collision with a metal were 1.6 decades off, too high in 12, which passes (rev-vdW-DF2 was 1.0 decades off, too high in 10, and passes). The 43 full layers' densities were 27% off, which misses. On metals the outcome was right for 42 of 43 molecules that react on heating, and 18 of 27 that leave whole, which misses. Another 5 of its slowest cases hadn't ended. No rate was checked for a precursor of Mo, Ru or Hf, on a native oxide, or for any precursor on a layer.", "The layer is one packing in a small periodic cell, on an ideal slab, and a missing molecule repeats in every cell. A real layer has a range of gaps, and boundaries and dirt, and can spread aside to make room. A co-reactant can also change it, as by hydrolysing a silane's remaining ligands. So these numbers don't say whether a real film grows. No barrier in a layer has been checked against a measurement.", "Forty cases on layers were searched again, from another seed and with twice the effort. In r²SCAN+rVV10, 76 bound states moved by 0.06 eV on average (5% of the binding), and three were lower by 0.2 to 0.9 eV. 126 reactions' tops moved by 0.15 eV (13% of their mean distance from the gas's level): 12 were lower by 0.2 to 1.3 eV, and 14 higher by 0.2 to 1.0. So the fastest rate at 250 °C moved over a hundredfold on 17 of 75 faces. Both searches share their potentials and their rules for sites, and can miss the same path.", "Outside the rates, energies are electronic ones, extrapolated to no smearing, with no zero-point, thermal or entropy terms and no spin–orbit coupling. They hold for this slab and coverage, and the slab's size wasn't varied for this case.", "These are calculated steps on ideal slabs, and no forecast of whether or where a film grows, even where the methods agree. A rule that we built on such steps called 22 of 50 published cases of selective deposition rightly (44%), where always saying “no selectivity” gets 25."], "on_the_full_layer": {"the_layer_alone": {"room_above_the_roomiest_site_Å": 2.4, "work_function_eV": 3.4, "dipole_e_Å": 1.52}, "binding": {"value": {"quantity": "adsorption energy of the whole precursor, which is negative where it binds", "eV": {"r²SCAN+rVV10": -0.77, "optB88-vdW": -0.92, "rev-vdW-DF2": -0.66, "r²SCAN+rVV10 on a finer k-mesh": -0.77}, "agreement": "The slab's 3 methods with dispersion agree on the sign, and span 0.26 eV, or 34% of r²SCAN+rVV10's value."}, "held_by": "no bond or hydrogen bond, going by distances", "shortest_distances_Å": {"its H to an inhibitor's H": 2.15}, "height_of_its_Ru_above_the_undisturbed_layer's_highest_heavy_atom_Å": 2.7, "bader_charge_of_the_bound_molecule_e": 0.01}, "reactions": [{"sort": "scission of one of its C–H bonds", "equation": "Ru(EtCp)₂ → C₁₄H₁₇Ru* + H*, by C–H scission", "outcome": "DFT converged a saddle. On the way in between the inhibitors, the potential found no hump that lay above both its own top of the reaction and a level 1.1 eV under the gas.", "doubts": ["Some of these results are doubtful; see the notes after them."], "values": [{"quantity": "energy of the saddle, from the layer and the gas apart", "eV": {"r²SCAN+rVV10": 1.21, "optB88-vdW": 1.26, "rev-vdW-DF2": 1.48, "r²SCAN+rVV10 on a finer k-mesh": 1.22}, "agreement": "The slab's 3 methods with dispersion agree on the sign, and span 0.27 eV, or 22% of r²SCAN+rVV10's value."}, {"quantity": "barrier, from the bound precursor to the saddle", "eV": {"r²SCAN+rVV10": 1.98, "optB88-vdW": 2.18, "rev-vdW-DF2": 2.14, "r²SCAN+rVV10 on a finer k-mesh": 1.99}, "agreement": "The slab's 3 methods with dispersion span 0.20 eV, or 10% of r²SCAN+rVV10's value."}, {"quantity": "that top less the same reaction's on the clean face, each from its own reactants apart, in its own cell and at its own best site, which needn't be the same one", "eV": {"r²SCAN+rVV10": 4.16, "optB88-vdW": 3.66, "rev-vdW-DF2": 3.99}, "agreement": "The slab's 3 methods with dispersion agree on the sign, and span 0.50 eV, or 12% of r²SCAN+rVV10's value."}, {"quantity": "reaction energy with all the products on the surface, from the layer and the gas apart", "eV": {"r²SCAN+rVV10": 0.69, "optB88-vdW": 0.8, "rev-vdW-DF2": 1.02, "r²SCAN+rVV10 on a finer k-mesh": 0.71}, "agreement": "The slab's 3 methods with dispersion agree on the sign, and span 0.33 eV, or 48% of r²SCAN+rVV10's value."}], "states": [{"state": "the reaction's top", "energy_eV": 1.21, "lengths_Å": {"C180–H187": 1.52, "H187–Ru94": 2.63, "C180–Ru90": 2.28}, "height_of_its_Ru_above_the_undisturbed_layer's_highest_heavy_atom_Å": 2.5, "bonded_neighbours_Å": {"Ru90": "H187 1.70, C180 2.28, 9 Ru at 2.62 to 2.75", "Ru94": "C104 2.30, 9 Ru at 2.58 to 2.75", "C180": "H189 1.08, H188 1.10, C179 1.53, Ru90 2.28", "H187": "Ru90 1.70"}, "bader_charges_e": {"Ru90": 0.09, "Ru94": 0.14, "C180": -0.19, "H187": -0.03}, "work_function_eV": 3.33, "dipole_e_Å": 1.58}, {"state": "the products on the surface", "energy_eV": 0.69, "lengths_Å": {"C180–H187": 3.2, "H187–Ru94": 1.82, "C180–Ru90": 2.15}, "height_of_its_Ru_above_the_undisturbed_layer's_highest_heavy_atom_Å": 2.4, "bonded_neighbours_Å": {"Ru90": "C180 2.15, 9 Ru at 2.61 to 2.75", "Ru94": "H187 1.82, C104 2.26, 9 Ru at 2.59 to 2.81", "C180": "H189 1.09, H188 1.10, C179 1.53, Ru90 2.15", "H187": "Ru95 1.78, Ru94 1.82, Ru99 1.94"}, "bader_charges_e": {"Ru90": 0.13, "Ru94": 0.21, "C180": -0.19, "H187": -0.24}, "work_function_eV": 3.39, "dipole_e_Å": 1.52}], "positions_Å": {"the reaction's top": "Ru90 -1.31 5.46 12.38; Ru94 0.04 7.80 12.34; Ru176 -1.43 5.00 19.09; C177 0.12 5.55 17.65; C178 -1.17 5.83 17.08; C179 -1.74 5.33 15.78; C180 -0.82 5.65 14.60; C181 -1.79 6.81 17.94; C182 -0.90 7.11 19.01; C183 0.28 6.33 18.83; H184 0.85 4.88 17.25; H185 -1.94 4.26 15.80; H186 -2.71 5.80 15.64; H187 -1.76 6.44 13.69; H188 -0.09 4.86 14.45; H189 -0.26 6.55 14.81; H190 -2.77 7.24 17.80; H191 -1.08 7.81 19.81; H192 1.15 6.34 19.47; C193 -2.23 4.43 21.03; C194 -3.26 4.34 20.05; C195 -4.57 5.06 20.07; C196 -5.73 4.15 20.50; C197 -2.85 3.35 19.09; C198 -1.56 2.86 19.48; C199 -1.18 3.53 20.68; H200 -2.24 5.08 21.90; H201 -4.50 5.91 20.75; H202 -4.78 5.47 19.08; H203 -5.56 3.74 21.50; H204 -5.84 3.31 19.81; H205 -6.67 4.70 20.52; H206 -3.42 3.04 18.23; H207 -0.99 2.10 18.97; H208 -0.26 3.37 21.23"}, "notes_on_the_results": {"doubts": ["Its saddle wasn't followed down to the reactants and the products."]}}], "not_searched": ["No attack on the inhibitor was searched, since none of the usual sorts suits it and this precursor.", "The clean face's reaction Ru(EtCp)₂ → Ru(EtCp)* + EtCp* wasn't searched here."], "rates": {"celsius": [150, 250, 350], "gas_pressure_Pa": 10, "log10_collisions_with_a_site_per_second": [4.2, 4.1, 4.1], "the_whole_molecule": {"vibrations": "estimated", "entropy_of_adsorption_J_per_mol_K_at_250_C_and_1_bar": -198, "desorption": {"log10_prefactor_per_second_at_250_C": 18.2, "arrhenius_activation_energy_eV_at_250_C": {"r²SCAN+rVV10": 0.66, "rev-vdW-DF2": 0.55, "optB88-vdW": 0.81}, "log10_rate_constant_per_second": {"r²SCAN+rVV10": [10.4, 11.9, 12.9], "rev-vdW-DF2": [11.7, 12.9, "at once"], "optB88-vdW": [8.6, 10.4, 11.7], "spread": [3.1, 2.5, null]}}, "log10_share_of_sites_taken_if_it_did_not_react": {"r²SCAN+rVV10": [-6.2, -7.8, -8.8], "rev-vdW-DF2": [-7.5, -8.8, -9.7], "optB88-vdW": [-4.4, -6.3, -7.6], "spread": [3.1, 2.5, 2.1]}}, "reactions": [{"equation": "Ru(EtCp)₂ → C₁₄H₁₇Ru* + H*, by C–H scission", "note": "By r²SCAN+rVV10 at 150 °C its H could return within a second, so its rate holds only if that H is carried off.", "vibrations": "estimated", "over_its_transition_state_from_the_bound_molecule": {"log10_prefactor_per_second_at_250_C": 12.6, "arrhenius_activation_energy_eV_at_250_C": {"r²SCAN+rVV10": 1.78, "rev-vdW-DF2": 1.93, "optB88-vdW": 1.98}, "log10_rate_constant_per_second": {"r²SCAN+rVV10": [-8.5, -4.5, -1.7], "rev-vdW-DF2": [-10.4, -6.0, -3.0], "optB88-vdW": [-10.9, -6.4, -3.3], "spread": [2.4, 1.9, 1.6]}}, "log10_reverse_rate_constant_per_second": {"r²SCAN+rVV10": [7.1, 8.2, 8.9], "rev-vdW-DF2": [7.8, 8.8, 9.4], "optB88-vdW": [7.7, 8.7, 9.4], "spread": [0.7, 0.6, 0.5]}, "log10_chance_that_a_colliding_molecule_reacts_before_it_leaves": {"r²SCAN+rVV10": [-18.9, -16.4, -14.6], "rev-vdW-DF2": [-22.0, -18.9, -16.8], "optB88-vdW": [-19.5, -16.8, -15.0], "spread": [3.1, 2.5, 2.2]}, "log10_rate_per_site_per_second": {"r²SCAN+rVV10": [-14.7, -12.2, -10.5], "rev-vdW-DF2": [-17.8, -14.8, -12.7], "optB88-vdW": [-15.3, -12.7, -10.9], "spread": [3.1, 2.6, 2.2]}}]}}, "on_the_layer_with_one_molecule_missing": {"the_layer_alone": {"room_above_the_roomiest_site_Å": 2.9, "work_function_eV": 3.57, "dipole_e_Å": 1.39}, "binding": {"value": {"quantity": "adsorption energy of the whole precursor, which is negative where it binds", "eV": {"r²SCAN+rVV10": -0.76, "optB88-vdW": -0.93, "rev-vdW-DF2": -0.66, "r²SCAN+rVV10 on a finer k-mesh": -0.76}, "agreement": "The slab's 3 methods with dispersion agree on the sign, and span 0.27 eV, or 36% of r²SCAN+rVV10's value."}, "held_by": "no bond or hydrogen bond, going by distances", "shortest_distances_Å": {"its H to an inhibitor's H": 2.1}, "height_of_its_Ru_above_the_undisturbed_layer's_highest_heavy_atom_Å": 3.0, "bader_charge_of_the_bound_molecule_e": 0.01}, "reactions": [{"sort": "scission of one of its C–H bonds", "equation": "Ru(EtCp)₂ → C₁₄H₁₇Ru* + H*, by C–H scission", "outcome": "DFT converged a saddle, which in the learned potential leads from the whole precursor to the products. On the way in between the inhibitors, the potential found no hump that lay above both its own top of the reaction and a level 1.1 eV under the gas.", "values": [{"quantity": "energy of the saddle, from the layer and the gas apart", "eV": {"r²SCAN+rVV10": 0.17, "optB88-vdW": 0.28, "rev-vdW-DF2": 0.42, "r²SCAN+rVV10 on a finer k-mesh": 0.16}, "agreement": "The slab's 3 methods with dispersion agree on the sign, and span 0.25 eV, or 147% of r²SCAN+rVV10's value."}, {"quantity": "barrier, from the bound precursor to the saddle", "eV": {"r²SCAN+rVV10": 0.94, "optB88-vdW": 1.21, "rev-vdW-DF2": 1.08, "r²SCAN+rVV10 on a finer k-mesh": 0.92}, "agreement": "The slab's 3 methods with dispersion span 0.27 eV, or 29% of r²SCAN+rVV10's value."}, {"quantity": "that top less the same reaction's on the clean face, each from its own reactants apart, in its own cell and at its own best site, which needn't be the same one", "eV": {"r²SCAN+rVV10": 3.12, "optB88-vdW": 2.68, "rev-vdW-DF2": 2.93}, "agreement": "The slab's 3 methods with dispersion agree on the sign, and span 0.44 eV, or 14% of r²SCAN+rVV10's value."}, {"quantity": "reaction energy with all the products on the surface, from the layer and the gas apart", "eV": {"r²SCAN+rVV10": -0.44, "optB88-vdW": -0.35, "rev-vdW-DF2": -0.18, "r²SCAN+rVV10 on a finer k-mesh": -0.45}, "agreement": "The slab's 3 methods with dispersion agree on the sign, and span 0.26 eV, or 59% of r²SCAN+rVV10's value."}], "states": [{"state": "the reaction's top", "energy_eV": 0.17, "lengths_Å": {"C165–H172": 1.55, "H172–Ru82": 1.71, "C165–Ru82": 2.29}, "height_of_its_Ru_above_the_undisturbed_layer's_highest_heavy_atom_Å": 2.3, "bonded_neighbours_Å": {"Ru82": "H172 1.71, C165 2.29, 9 Ru at 2.62 to 2.75", "C165": "H174 1.09, H173 1.09, C164 1.52, Ru82 2.29", "H172": "Ru82 1.71, Ru83 1.89"}, "bader_charges_e": {"Ru82": 0.12, "C165": -0.17, "H172": -0.04}, "work_function_eV": 3.53, "dipole_e_Å": 1.41}, {"state": "the products on the surface", "energy_eV": -0.44, "lengths_Å": {"C165–H172": 3.4, "H172–Ru82": 3.32, "C165–Ru82": 2.15}, "height_of_its_Ru_above_the_undisturbed_layer's_highest_heavy_atom_Å": 2.2, "bonded_neighbours_Å": {"Ru82": "C165 2.15, 9 Ru at 2.61 to 2.74", "C165": "H174 1.09, H173 1.09, C164 1.52, Ru82 2.15", "H172": "Ru98 1.84, Ru78 1.89, Ru77 1.91"}, "bader_charges_e": {"Ru82": 0.15, "C165": -0.18, "H172": -0.28}, "work_function_eV": 3.64, "dipole_e_Å": 1.32}], "positions_Å": {"the reaction's top": "Ru82 8.08 3.15 12.37; Ru83 5.41 3.06 12.39; Ru161 6.93 5.16 18.60; C162 6.60 3.11 17.95; C163 7.44 3.78 17.01; C164 7.11 3.98 15.56; C165 7.98 3.12 14.66; C166 8.64 4.16 17.71; C167 8.52 3.73 19.06; C168 7.26 3.08 19.22; H169 5.62 2.70 17.74; H170 6.05 3.73 15.42; H171 7.21 5.03 15.26; H172 6.87 3.13 13.58; H173 7.94 2.07 14.95; H174 9.02 3.46 14.70; H175 9.49 4.67 17.28; H176 9.26 3.88 19.84; H177 6.87 2.66 20.13; C178 6.63 6.73 20.09; C179 7.24 7.30 18.93; C180 8.53 8.05 18.86; C181 9.64 7.48 19.73; C182 6.33 7.10 17.84; C183 5.17 6.41 18.32; C184 5.36 6.18 19.72; H185 7.05 6.71 21.08; H186 8.86 8.06 17.81; H187 8.34 9.09 19.13; H188 9.84 6.44 19.46; H189 9.36 7.50 20.79; H190 10.56 8.06 19.62; H191 6.50 7.41 16.82; H192 4.32 6.11 17.73; H193 4.67 5.67 20.38"}}], "not_searched": ["No attack on the inhibitor was searched, since none of the usual sorts suits it and this precursor.", "The clean face's reaction Ru(EtCp)₂ → Ru(EtCp)* + EtCp* wasn't searched here."], "rates": {"celsius": [150, 250, 350], "gas_pressure_Pa": 10, "log10_collisions_with_a_site_per_second": [4.2, 4.1, 4.1], "the_whole_molecule": {"vibrations": "estimated", "entropy_of_adsorption_J_per_mol_K_at_250_C_and_1_bar": -198, "desorption": {"log10_prefactor_per_second_at_250_C": 18.2, "arrhenius_activation_energy_eV_at_250_C": {"r²SCAN+rVV10": 0.65, "rev-vdW-DF2": 0.55, "optB88-vdW": 0.82}, "log10_rate_constant_per_second": {"r²SCAN+rVV10": [10.5, 12.0, 13.0], "rev-vdW-DF2": [11.7, 13.0, "at once"], "optB88-vdW": [8.5, 10.3, 11.6], "spread": [3.2, 2.7, null]}}, "log10_share_of_sites_taken_if_it_did_not_react": {"r²SCAN+rVV10": [-6.3, -7.9, -8.9], "rev-vdW-DF2": [-7.5, -8.8, -9.7], "optB88-vdW": [-4.3, -6.2, -7.5], "spread": [3.2, 2.6, 2.2]}}, "reactions": [{"equation": "Ru(EtCp)₂ → C₁₄H₁₇Ru* + H*, by C–H scission", "note": "By r²SCAN+rVV10 at 150 °C its H could return within a second, so its rate holds only if that H is carried off.", "vibrations": "estimated", "over_its_transition_state_from_the_bound_molecule": {"log10_prefactor_per_second_at_250_C": 12.7, "arrhenius_activation_energy_eV_at_250_C": {"r²SCAN+rVV10": 0.73, "rev-vdW-DF2": 0.87, "optB88-vdW": 1.0}, "log10_rate_constant_per_second": {"r²SCAN+rVV10": [4.0, 5.7, 6.8], "rev-vdW-DF2": [2.3, 4.3, 5.7], "optB88-vdW": [0.8, 3.0, 4.6], "spread": [3.2, 2.7, 2.2]}}, "log10_reverse_rate_constant_per_second": {"r²SCAN+rVV10": [5.9, 7.2, 8.2], "rev-vdW-DF2": [6.2, 7.4, 8.3], "optB88-vdW": [5.8, 7.1, 8.1], "spread": [0.4, 0.3, 0.2]}, "log10_chance_that_a_colliding_molecule_reacts_before_it_leaves": {"r²SCAN+rVV10": [-6.5, -6.3, -6.2], "rev-vdW-DF2": [-9.4, -8.7, -8.1], "optB88-vdW": [-7.7, -7.3, -7.0], "spread": [2.9, 2.4, 1.9]}, "log10_rate_per_site_per_second": {"r²SCAN+rVV10": [-2.3, -2.2, -2.1], "rev-vdW-DF2": [-5.2, -4.5, -4.0], "optB88-vdW": [-3.5, -3.2, -2.9], "spread": [2.9, 2.3, 1.9]}}]}}, "run_times": ["annealing of the layer with the learned potential PET-MAD and D3(BJ), 2 runs (160 to 175 atoms): 296 to 1,172 s each on 16 vCPUs (AMD EPYC, Intel Xeon).", "search for the precursor's poses on the layer with the learned potential PET-MAD and D3(BJ), 2 runs (193 to 208 atoms): 708 to 760 s each on 16 vCPUs (AMD EPYC).", "search for the precursor's reaction in the layer with the learned potential PET-MAD and D3(BJ), 2 runs (193 to 208 atoms): 2,289 to 3,001 s each on 16 vCPUs (AMD EPYC).", "r²SCAN+rVV10 relaxation of a molecule in the DFT code, with the learned potential PET-MAD choosing the steps (33 atoms): 253 s on 16 vCPUs (AMD EPYC).", "r²SCAN+rVV10 single point of a molecule in the DFT code, with a search for lower electronic states, 2 runs (33 atoms): 33 to 35 s each on 16 vCPUs (AMD EPYC).", "r²SCAN+rVV10 relaxation, with the learned potential PET-MAD choosing the steps, 16 runs (160 to 208 atoms): 67 to 1,721 s each on 16 vCPUs (AMD EPYC, Intel Xeon).", "anneals by molecular dynamics, and relaxations with a learned potential, and not DFT, 6 runs (193 to 208 atoms): 157 to 203 s each on one shared H100.", "r²SCAN+rVV10 single point, with a search for lower electronic states, 8 runs (160 to 208 atoms): 1,753 to 5,996 s each on 16 vCPUs (AMD EPYC, Intel Xeon).", "r²SCAN+rVV10 search for a saddle in the DFT code, with the learned potential PET-MAD choosing the steps, 4 runs (193 to 208 atoms): 540 to 1,125 s each on 16 vCPUs (AMD EPYC, Intel Xeon).", "rev-vdW-DF2 single point, with a search for lower electronic states, 8 runs (160 to 208 atoms): 833 to 2,981 s each on 16 vCPUs (AMD EPYC, Intel Xeon).", "optB88-vdW single point, with a search for lower electronic states, 8 runs (160 to 208 atoms): 784 to 2,709 s each on 16 vCPUs (AMD EPYC, Intel Xeon).", "r²SCAN+rVV10 single point, with a search for lower electronic states, 8 runs (160 to 208 atoms): 1,309 to 3,093 s each on 60 vCPUs (AMD EPYC, Intel Xeon).", "rev-vdW-DF2 single point of a molecule in the DFT code, with a search for lower electronic states (33 atoms): 31 s on 16 vCPUs (Intel Xeon).", "optB88-vdW single point of a molecule in the DFT code, with a search for lower electronic states (33 atoms): 23 s on 16 vCPUs (AMD EPYC)."]}